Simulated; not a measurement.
{"series": "Defects on a site of Al in fcc Al", "what_changes": "the guest", "about": "These values are gathered from the members' own records, and the series may have further members that aren't given here. A pair of members is compared in the methods that have both. The methods disagree on it if two put it in opposite orders, each by more than any stated margin, and it's otherwise too close to tell if one is within that margin. Signs are counted likewise. A percentage is null where the mean size is within the margin. Agreement between methods doesn't show that they're right.", "quantities": [{"quantity": "the relaxation volume, in Å³", "methods_and_checks": ["Plane-wave PAW DFT, from supercells' stresses, with each method on its own lattice. On about 4×4×4 k-points the main method (PBEsol, or RPBE in Fe, Co and Ni) missed 63 measured volumes of solutes and vacancies in elemental metals by just over 25% of their mean size on average, with every clear sign right, which narrowly fails a mark that was set beforehand. It was worst in iron and for both vacancies that were checked, whose contractions came out about twice the measured ones. No compound was checked. The series' departures from straight lines depend on the k-mesh, and are unsure."], "members": [{"member": "Ag on a site of Al", "PBEsol": 0.2, "r²SCAN": 1.7, "RPBE": 1.6}, {"member": "Au on a site of Al", "PBEsol": -1.0, "r²SCAN": 0.4, "RPBE": 0.0}, {"member": "Be on a site of Al", "PBEsol": -7.3, "r²SCAN": -6.6, "RPBE": -7.8}, {"member": "Cd on a site of Al", "PBEsol": 6.0, "r²SCAN": 7.0, "RPBE": 7.8}, {"member": "Co on a site of Al", "PBEsol": -13.1, "r²SCAN": -11.1, "RPBE": -12.9}, {"member": "Cr on a site of Al", "PBEsol": -8.8, "r²SCAN": -3.4, "RPBE": -6.8}, {"member": "Cu on a site of Al", "PBEsol": -6.6, "r²SCAN": -5.5, "RPBE": -5.9}, {"member": "Fe on a site of Al", "PBEsol": -13.3, "r²SCAN": -7.7, "RPBE": -11.6}, {"member": "Ga on a site of Al", "PBEsol": 0.7, "r²SCAN": 0.8, "RPBE": 1.7}, {"member": "Ge on a site of Al", "PBEsol": 1.8, "r²SCAN": 1.8, "RPBE": 2.6}, {"member": "Hf on a site of Al", "PBEsol": 5.7, "r²SCAN": 7.3, "RPBE": 6.7}, {"member": "In on a site of Al", "PBEsol": 9.4, "r²SCAN": 9.7, "RPBE": 11.1}, {"member": "Ir on a site of Al", "PBEsol": -10.1, "r²SCAN": -7.8, "RPBE": -10.4}, {"member": "Li on a site of Al", "PBEsol": -0.9, "r²SCAN": 0.0, "RPBE": -0.8}, {"member": "Mg on a site of Al", "PBEsol": 4.9, "r²SCAN": 5.3, "RPBE": 5.4}, {"member": "Mn on a site of Al", "PBEsol": -10.3, "r²SCAN": -4.1, "RPBE": -8.0}, {"member": "Mo on a site of Al", "PBEsol": -5.1, "r²SCAN": -2.8, "RPBE": -5.3}, {"member": "Nb on a site of Al", "PBEsol": 0.3, "r²SCAN": 2.3, "RPBE": 0.4}, {"member": "Ni on a site of Al", "PBEsol": -10.9, "r²SCAN": -9.3, "RPBE": -10.6}, {"member": "P on a site of Al", "PBEsol": -2.6, "r²SCAN": -2.1, "RPBE": -2.3}, {"member": "Pd on a site of Al", "PBEsol": -5.8, "r²SCAN": -3.9, "RPBE": -5.2}, {"member": "Pt on a site of Al", "PBEsol": -6.9, "r²SCAN": -5.0, "RPBE": -6.7}, {"member": "Re on a site of Al", "PBEsol": -8.8, "r²SCAN": -6.4, "RPBE": -9.3}, {"member": "Rh on a site of Al", "PBEsol": -9.4, "r²SCAN": -7.1, "RPBE": -9.3}, {"member": "Ru on a site of Al", "PBEsol": -10.2, "r²SCAN": -7.8, "RPBE": -10.5}, {"member": "S on a site of Al", "PBEsol": 4.4, "r²SCAN": 6.8, "RPBE": 6.9}, {"member": "Sb on a site of Al", "PBEsol": 12.4, "r²SCAN": 12.1, "RPBE": 13.6}, {"member": "Si on a site of Al", "PBEsol": -2.4, "r²SCAN": -2.5, "RPBE": -2.4}, {"member": "Sn on a site of Al", "PBEsol": 11.1, "r²SCAN": 11.0, "RPBE": 12.6}, {"member": "Ta on a site of Al", "PBEsol": -0.2, "r²SCAN": 1.6, "RPBE": 0.0}, {"member": "Ti on a site of Al", "PBEsol": -1.1, "r²SCAN": 0.6, "RPBE": -0.6}, {"member": "W on a site of Al", "PBEsol": -5.1, "r²SCAN": -3.0, "RPBE": -5.4}, {"member": "Y on a site of Al", "PBEsol": 16.2, "r²SCAN": 17.9, "RPBE": 18.1}, {"member": "Zn on a site of Al", "PBEsol": -1.8, "r²SCAN": -1.2, "RPBE": -0.8}, {"member": "Zr on a site of Al", "PBEsol": 7.4, "r²SCAN": 9.2, "RPBE": 8.2}, {"member": "a vacancy of Al", "PBEsol": -5.3, "r²SCAN": -4.0, "RPBE": -5.4}, {"member": "vanadium on a site of Al", "PBEsol": -6.3, "r²SCAN": -3.0, "RPBE": -5.8}], "agreement": {"margin": 0.7, "all methods": {"on_each_member's_sign": {"agree": 30, "disagree": 0, "too_close_to_tell": 7}, "on_each_pair's_order": {"agree": 581, "disagree": 12, "too_close_to_tell": 73}}, "r²SCAN against PBEsol": {"on_each_member's_sign": {"agree": 30, "disagree": 0, "too_close_to_tell": 7}, "on_each_pair's_order": {"agree": 591, "disagree": 11, "too_close_to_tell": 64}, "mean_difference": 1.73, "mean_absolute_difference_as_percent_of_the_mean_size": 27.8, "mean_absolute_difference_in_changes_between_members_as_percent_of_their_mean_size": 18.2}, "RPBE against PBEsol": {"on_each_member's_sign": {"agree": 31, "disagree": 0, "too_close_to_tell": 6}, "on_each_pair's_order": {"agree": 611, "disagree": 3, "too_close_to_tell": 52}, "mean_difference": 0.695, "mean_absolute_difference_as_percent_of_the_mean_size": 12.9, "mean_absolute_difference_in_changes_between_members_as_percent_of_their_mean_size": 11.0}}}]}